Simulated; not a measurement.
{"formula": "Ti5CoAs2", "space_group": "I4/mcm", "property": "electric field gradients and quadrupole couplings", "method": {"name": "r²SCAN", "program": "dft", "known_error": "In our tests on 74 crystals, none a known magnet or with a U, 83 quadrupole couplings lay typically 10% from the measured ones, but small ones can be far off, and in four salts with nearly degenerate d orbitals Fe's Mössbauer splittings were mostly 1.6 to 3 times too large."}, "notes": ["The gradients are for atoms at rest. Vzz is the tensor's principal value of largest size. A coupling is the size of eQVzz/h, for the isotope's tabulated quadrupole moment Q (Stone, IAEA, INDC(NDS)-0833, 2021). A site's number counts its element's sites in the structure's order.", "The gradients are those of the magnetic state, whose order, uneven filling of the orbitals or slight distortion can give a site a gradient or an asymmetry that the structure's symmetry forbids. Where it makes a site's atoms differ, the largest is given. An NQR line leaves out the hyperfine field of that order, which would split it.", "The remaining notes are on the crystal's structure and ground state.", "r²SCAN puts the magnetic metals Cr, Fe and Co too low in energy beside many of their compounds, so one that has been made can seem unstable, most of all where that element is among its competing phases.", "r²SCAN can give a metal moments that are too large, or that the real one lacks, and can choose the wrong order."], "caution": "Some of these results are doubtful; see the notes after them.", "structure": {"cell": {"a": 9.84, "c": 5.044}, "sites": [["Ti", "4b", 0, 0.5, 0.25], ["Ti", "16k", 0.0764, 0.2109, 0], ["Co", "4a", 0, 0, 0.25], ["As", "8h", 0.1609, 0.6609, 0]], "relaxed_in": "r²SCAN", "starting_structure": "a calculated one, made by putting other elements into a structure from the Materials Project or the Crystallography Open Database and relaxing it with the learned potential PET-OMat"}, "values": {"sites": {"Ti1": {"Vzz_1e21_V_per_m2": -0.81, "asymmetry": 0.0, "isotope": "49Ti", "quadrupole_coupling_size_MHz": 4.84, "highest_NQR_line_MHz": 1.04}, "Ti2": {"Vzz_1e21_V_per_m2": -3.15, "asymmetry": 0.35, "isotope": "49Ti", "quadrupole_coupling_size_MHz": 18.8, "highest_NQR_line_MHz": 3.98}, "Co": {"Vzz_1e21_V_per_m2": -0.22, "asymmetry": 0.0, "isotope": "59Co", "quadrupole_coupling_size_MHz": 2.22, "highest_NQR_line_MHz": 0.476}, "As": {"Vzz_1e21_V_per_m2": 9.27, "asymmetry": 0.94, "Vzz_axis": "along c", "isotope": "75As", "quadrupole_coupling_size_MHz": 69.7, "highest_NQR_line_MHz": 39.7}}}, "ground_state": {"method": "r²SCAN", "program": "dft", "energy_above_hull_meV_per_atom": 68, "magnetic_order": "ferromagnetic"}, "notes_on_the_results": {"notes": ["By Löwdin's projections, As's p orbital along the axis of Vzz holds 1.31 electrons, and the two across it 1.36 each on average. These counts move charge from anions to cations, so they compare only between sites with like neighbours, and to about 0.03 electron. In our tests an imbalance of under 0.2 electron followed the gradient poorly.", "At Ti1, Ti2 and Co, a coarser mesh of k-points may change the gradient by up to a quarter, or by 0.04 × 10²¹ V/m² where it is small.", "Where the asymmetry is near 1, Vzz's sign and axis say little."]}, "run_times": {"this_property": ["r²SCAN single point with electric field gradients, 2 runs (16 atoms, spin-polarised): 43 s (360 k-points) and 1.8 min (1,029 k-points) on 16 vCPUs (AMD EPYC).", "r²SCAN single point (16 atoms, 384 k-points, spin-polarised): 62 s on 16 vCPUs (AMD EPYC).", "Together these used 56 vCPU-minutes."]}}